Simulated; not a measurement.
{"formula": "Ag6AsCl12", "space_group": "R-3", "property": "plasma frequency and Fermi velocity", "method": {"name": "r²SCAN+rVV10", "program": "The DFT code and BoltzTraP2 26.3.1", "known_error": "In our tests on 28 metals, its plasma frequencies missed the measured ones by 13% in the median and were mostly too high, most of all in the magnets Fe and FeSn, at 1.7 and 2.6 times the measured."}, "notes": ["BoltzTraP2 interpolated the bands from 250 irreducible k-points. The sums over the Fermi surface are at 300 K, without spin–orbit coupling. The plasma frequency is Drude's, unscreened. All electrons are taken to have one mean free path λ, which isn't calculated. Correlations that make electrons heavier are left out."], "caution": "The crystal's structure or ground state is in some doubt; see the notes after the results.", "structure": {"cell": {"a": 11.216, "c": 12.042}, "sites": [["Ag", "18f", 0.0218, 0.2616, 0.6508], ["As", "3a", 0, 0, 0], ["Cl", "18f", 0.0085, 0.1893, 0.3761], ["Cl", "18f", 0.0041, 0.1805, 0.8788]], "relaxed_in": "r²SCAN+rVV10", "starting_structure": "a calculated one from the Alexandria database"}, "values": {"plasma_frequency_eV": 1.26, "rms_fermi_velocity_1e5_m_per_s": 2.09, "resistivity_times_mean_free_path_1e-16_ohm_m2": 67.1, "lowest_plasma_frequency_eV": 0.22, "highest_plasma_frequency_eV": 1.53, "resistivity_times_mean_free_path_along_best_axis_1e-16_ohm_m2": 45.3, "resistivity_times_mean_free_path_along_worst_axis_1e-16_ohm_m2": null}, "ground_state": {"method": "r²SCAN+rVV10", "program": "dft", "energy_above_hull_meV_per_atom": 45, "magnetic_order": "none"}, "notes_on_the_results": {"notes": ["The plasma frequency is 1.53 eV in the ab plane and 0.22 along c, with a root mean square of 1.26. On their own k-mesh, these sums have 0.32 states per eV and atom at the Fermi level.", "The resistivity times λ is 45.3 × 10⁻¹⁶ Ω m² in the ab plane and 1700 along c, with a harmonic mean of 67.1. A product of over 999 isn't given as a value, since it is only rough, and the k-mesh's noise can make it far too low.", "The remaining notes are on the crystal's structure and ground state.", "The crystal's relaxation moved far from the starting structure.", "The crystal's strongest bonds, judged by their lengths, formed layers before its relaxation, and now form a three-dimensional network.", "By the formula's charges, there are holes on its Ag or its anions, which r²SCAN+rVV10 may spread too far. So the real crystal may have moments or a gap, as most other salts with such holes do in our calculations."]}, "run_times": {"this_property": ["r²SCAN+rVV10 single point with band energies, 5 runs (19 atoms, 5×5×5 k-mesh): from 6 s (bands at 35 k-points) to 49 s (bands at 320 k-points) on 16 vCPUs, summing to 2.0 min.", "BoltzTraP2, band interpolation and Boltzmann transport, 3 runs (19 atoms, 6 bands): from 2 s (35 irreducible k-points) to 3 s (250 irreducible k-points) on 4 vCPUs (AMD EPYC), summing to 7 s.", "Together these used 33 vCPU-minutes."]}}